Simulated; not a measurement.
{"formula": "Y6ZnSi2S14", "space_group": "P3", "property": "large polarons", "method": {"name": "r²SCAN, by Fröhlich's model and Feynman's solution of it, from the band masses, the Born charges and the vibrations at Γ", "program": "dft", "known_error": "In our tests on six simple semiconductors and halides, the electrons' coupling lay within 20% of the value that follows from measurements in five (listed by Devreese, arXiv:cond-mat/0004497) and was half of it in CuCl (whose measured phonon we took from memory), and holes, edges of d or f bands and compounds of Pb, Bi or Po weren't tested."}, "notes": ["Masses are in electron masses, at the polar phonons' energy from each band edge, and α is the Fröhlich coupling. The model leaves out short-range forces, which can trap a carrier whatever its α.", "Here k is in the reciprocal vectors of the cell that is given.", "The remaining notes are on the crystal's structure and ground state.", "The gap in r²SCAN is typically 20 to 30% too narrow, by our tests."], "values": {"electron_frohlich_coupling": 1.65, "electron_polaron_binding_meV": 59, "electron_polaron_mass_m_e": 1.0, "hole_frohlich_coupling": null, "hole_polaron_binding_meV": null, "hole_polaron_mass_m_e": null, "mean_longitudinal_polar_phonon_meV": 35}, "structure": {"cell": {"a": 9.836, "c": 5.692}, "sites": [["Y", "3d", 0.1312, 0.3576, 0], ["Y", "3d", 0.3572, 0.2266, 0.5037], ["Zn", "1a", 0, 0, 0.2734], ["Si", "1b", "1/3", "2/3", 0.4114], ["Si", "1c", "2/3", "1/3", 0.9192], ["S", "1b", "1/3", "2/3", 0.7804], ["S", "1c", "2/3", "1/3", 0.2875], ["S", "3d", 0.092, 0.2501, 0.5287], ["S", "3d", 0.1059, 0.5828, 0.2637], ["S", "3d", 0.2481, 0.1545, 0.0473], ["S", "3d", 0.5231, 0.1061, 0.7703]], "relaxed_in": "r²SCAN", "starting_structure": "a calculated one from the Materials Project"}, "ground_state": {"method": "r²SCAN", "program": "dft", "energy_above_hull_meV_per_atom": 8, "magnetic_order": "none"}, "notes_on_the_results": {"notes": ["ε∞ is 6.60 and ε₀ is 17.6, and 1/ε∞ − 1/ε₀, as a mean over directions, is 0.0939. The longitudinal polar modes that screen most lie between 22 and 64 meV.", "Electrons, at a point near k = (0.33, 0.33, 0.01): the conductivity mass is 0.75, and α uses ⟨√m⟩² = 0.76. Summed over the polar modes, α is 1.65, and with a mean phonon of 35 meV the length √(ħ/2mω) is 12.0 Å. The polaron is bound by 58.7 meV, and its mass is 1.0.", "Holes, at M: the conductivity mass is 1.9, and α uses ⟨√m⟩² = 2.3. Summed over the polar modes, α is 2.89, and with a mean phonon of 35 meV the length √(ħ/2mω) is 6.9 Å. The polaron is bound by 104 meV, and its mass is 4.0. With the band's anisotropy, the coupling is taken to add to the polaron's mass as α = 3.34 would in a round band. By direction and band, the masses run from about 1.1 to 6.5 or more, so one mass stands for them only roughly. None of these numbers for the holes counts as a value, since in r²SCAN another valley at a point near k = (0, 0, 0.32), or a flat stretch of the band, lies within 0.05 eV of their edge, and the model leaves that out."]}, "run_times": {"this_property": ["r²SCAN DFPT Γ-point phonons, permittivity and Born charges with their ground state (23 atoms, 36 k-points, further k-points of its own for the field's response): 2.5 min on 16 vCPUs (Intel Xeon).", "r²SCAN single point with band energies, 4 runs (23 atoms, 24 k-points): from 11 s (bands at 19 k-points) to 68 s (bands at 189 k-points) on 16 vCPUs (Intel Xeon), summing to 2.4 min.", "r²SCAN single point with band energies (23 atoms, 24 k-points, bands at 1 k-point): 20 s on 4 vCPUs (Intel Xeon).", "Together these used 80 vCPU-minutes."]}}